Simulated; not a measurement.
{"formula": "Hf2MoIr", "space_group": "P4/mmm", "property": "Mössbauer parameters", "of": {"nucleus": "193Ir"}, "method": {"name": "r²SCAN", "program": "dft", "known_error": "These runs use's own PAW data, which differ from the ground state's."}, "notes": ["Spin–orbit coupling is left out, which can move the gradients at and beside Hf and Ir. In our tests it moved some heavy elements' by next to nothing, and Bi's in Bi₂Se₃ by over half."], "caution": "The crystal's structure or ground state is in some doubt; see the notes after the results.", "structure": {"cell": {"a": 3.281, "c": 6.569}, "sites": [["Hf", "2g", 0, 0, 0.2496], ["Mo", "1c", 0.5, 0.5, 0], ["Ir", "1d", 0.5, 0.5, 0.5]], "relaxed_in": "r²SCAN", "starting_structure": "a calculated one from the Alexandria database"}, "values": {"sites": {"Ir": {"isomer_shift_mm_per_s": 1.14, "quadrupole_splitting_mm_per_s": -3.61, "Vzz_1e21_V_per_m2": -23.4, "asymmetry": 0, "Vzz_axis": "along c"}}}, "ground_state": {"method": "r²SCAN", "program": "dft", "energy_above_hull_meV_per_atom": 65, "magnetic_order": "none"}, "notes_on_the_results": {"notes": ["The parameters are for atoms at rest. Velocities are for the γ ray of 73 keV. The splitting has the sign of eQVzz, for the ground level's tabulated quadrupole moment Q of +751 mb (Stone, IAEA, INDC(NDS)-0833, 2021).", "By Löwdin's projections in the DFT code, Ir's d orbitals hold 8.00 electrons, and dxy + dx²−y² − (dxz + dyz)/2 − dz² is +0.06, with z along the axis of Vzz. These counts move charge from anions to cations, so they compare only between sites with like neighbours, and to about 0.03 electron. A positive imbalance makes Vzz more positive, but uneven p orbitals, which aren't counted, often outweigh it.", "The isomer shift is against Ir metal, from the density at the nucleus by a straight line that is fitted to the measured shifts of 7 sites. So few sites make the known error itself unsure, and five of them are complex ions, which we calculated in salts of our own choice.", "The remaining notes are on the crystal's structure and ground state.", "Another structure of this formula, one from the Materials Project in space group Fm-3m, lies 53 meV per atom below the crystal."]}, "run_times": {"this_property": ["r²SCAN single point with electric field gradients (4 atoms, 13,824 k-points): 2.5 min on 4 vCPUs (Intel Xeon).", "r²SCAN single point with electric field gradients on a coarser k-mesh as a check (4 atoms, 5,408 k-points): 35 s on 4 vCPUs (Intel Xeon).", "r²SCAN single point (4 atoms, 2,744 k-points): 19 s on 4 vCPUs (AMD EPYC).", "Together these used 14 vCPU-minutes."]}}